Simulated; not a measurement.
{"property": "binding of a point defect to a dislocation", "host": "AlSb", "host_structure": "zinc-blende", "dislocation": "30° Shockley partial", "burgers_vector": "1/6⟨112⟩, 2.52 Å long", "line": "⟨110⟩", "glide_plane": "{111}", "core": "Sb core", "form": "glide set, with its core atoms paired along the line", "defect": "interstitial Li", "series": ["Interstitials at the 30° Shockley partial (Sb core) in AlSb, by defect", "Interstitial Li at the dislocations of AlSb, by dislocation"], "definition": "The defect's energy in the perfect crystal less that at its best place found at the core, each over the same cell without it, so that a positive value means attraction. The defect is defined by the atoms added and removed, and may take any shape. The main value has the Fermi level at the middle of each method's own gap, and on each side the charge that HSE06 makes stable there, among those found. The cores' own bands keep their filling.", "cell": "A periodic cell of 576 atoms, 17.5 Å long along the line, has two straight dislocations of opposite sign, joined by a ribbon of intrinsic stacking fault. Each lies 21 Å from the nearest other, and the cell was strained to cancel its mean stress, except along the line. The two cores are chemically unlike, and can carry opposite charges, which shifts each one's electrostatic potential. One dislocation takes the defect.", "method": "Plane-wave PAW DFT in our DFT code, at 0 K, with no vibrations or spin–orbit coupling. Every run has a cutoff of 330 eV (the middle of its fade, and below the program's default for many elements), with our DFT code's larger frozen core for Sb, and Gaussian smearing of 0.01 eV. r²SCAN relaxed the structures, at its own lattice. The values in HSE06 and a dielectric-dependent r²SCAN hybrid (9.7% exact exchange, which is 1/ε∞ in r²SCAN) are single points on those. Each supercell's energy follows our DFT code's search for lower electronic states, magnetic ones included. The reference is a perfect supercell of 576 atoms with the same length along the line. Forces are under 0.02 eV/Å, at the k-point (¼, ¼, ¼). Charged cells have Kumagai and Oba's correction, with r²SCAN's static permittivity (a mean of 11.6), and the two cells are aligned by the potential at the atoms farthest from the cores. A charge counts only where our own test finds its carriers bound to the defect, and not spread through the cell or along a core. A carrier that only a hybrid's own relaxation would trap is missed.", "search": "At the core the learned potential PET-MAD made 96 relaxations, from unlike hollows and other places and from random leaps. At each charge of the main search another learned potential relaxed 76 starts. In 192 more in all, the interstitial had changed places with a near atom. DFT relaxed 34 structures: the lowest of those, and at other charges its own lowest and some with a bond opened, and some for their likeness to the crystal's best. The perfect crystal was searched likewise, with 11 in DFT.", "known_errors": "This kind of calculation missed its small check against measurements. In Si, r²SCAN binds neutral O 44% and neutral B 90% more strongly than measured, and neutral Au 53% more weakly, though measurements average over sites. A weaker check of sites, mostly against images of nitride alloys, passed with 9 of 10: in eight cases in GaN, AlN and diamond (four from one experiment) r²SCAN puts the solute on the observed side of the core, as its size alone would, and in GaN it picks the dislocation that gathers more Al, but not the one that gathers more Mg. Binding energies in other hosts, and the charge levels, are unchecked. In 15 repeats, a cell with 1.8 times the atoms changed r²SCAN's binding by 0.025 eV (3%) on average, and by up to 0.08 eV (20%) for a charged dopant in GaAs. In 5, a longer line changed it by 0.016 eV (1%) on average. In 29 random cases, two searches from different seeds, one twice as wide and neither with exchanges of atoms, gave main values within 0.05 eV in 25. For a vacancy and an interstitial in SiC they differed by 0.6 and 0.7 eV (19 and 66%). In 6 cases the energy at some charge differed by over 0.1 eV, so the other charges and the levels are less sure. On 67 bindings in 14 semiconductors, r²SCAN in VASP differed by 0.024 eV (2%) on average, and at most by 0.18 eV (43%), for Cu in InP. That leaves out five in which VASP ended in another spin state, and those in which it gave no value. In 58 tests of r²SCAN, PBEsol and RPBE on small cells, these settings gave forces within 0.5% of those at 600 eV with the default cores.", "doubts": ["A charged defect's binding here includes the electrostatic potential of a charged line, which depends on the distance to the other core, and in a real crystal on its screening."], "charge": {"at_the_core": -1, "in_the_perfect_crystal": 1}, "binding_energy_eV": {"r²SCAN": 0.89, "HSE06": 0.69, "dielectric-dependent r²SCAN hybrid": 0.86}, "agreement": "All find attraction. They span 0.20 eV, or 25% of their mean size.", "by_charge": {"+3": {"r²SCAN at the core": "leaves holes in a band", "r²SCAN in the perfect crystal": "leaves holes in a band"}, "+1": {"r²SCAN at the core": "4 Sb + 6 Al at 2.73–3.20 Å, 0.0 μB", "r²SCAN in the perfect crystal": "4 Sb + 6 Al at 2.73–3.14 Å, 0.0 μB", "binding_eV": {"r²SCAN": -0.02, "HSE06": -0.03}}, "0": {"r²SCAN at the core": "4 Sb + 6 Al at 2.73–3.20 Å, 1.0 μB, and metastable, as freeing carriers to a band gains 0.23 eV", "r²SCAN in the perfect crystal": "1 Al + 4 Sb at 2.50–2.85 Å, 1.0 μB, and metastable, as freeing carriers to a band gains 0.78 eV"}, "−1": {"r²SCAN at the core": "4 Sb + 5 Al at 2.87–3.49 Å, 0.0 μB", "r²SCAN in the perfect crystal": "4 Sb + 1 Al at 2.53–2.80 Å, 0.0 μB", "binding_eV": {"r²SCAN": 2.41, "HSE06": 2.29}}, "−2": {"r²SCAN at the core": "4 Sb + 5 Al at 2.81–3.49 Å, 1.0 μB, but not stable while the clean core is neutral, so the core itself may hold these carriers", "r²SCAN in the perfect crystal": "not calculated"}, "−3": {"r²SCAN at the core": "4 Sb + 4 Al at 2.74–3.28 Å, 0.0 μB, but not stable while the clean core is neutral, so the core itself may hold these carriers", "r²SCAN in the perfect crystal": "leaves electrons in a band"}}, "charge_levels": {"about": "Transitions between the charges that count, in eV above the perfect crystal's valence edge, so with no shallow, hydrogen-like ones. HSE06 has only the charges that r²SCAN makes stable, or nearly so, in or near its gap, at the core or in the crystal. The core's are given only within the window in which the clean core stays neutral, as judged by the clean array's bands and by opening a bond to trap two carriers.", "r²SCAN": {"crystal's_gap": 1.52, "in_the_perfect_crystal": "none found", "window": [0.14, 0.78], "at_the_core": {"+1/−1": 0.3}, "binding_eV_with_the_Fermi_level_at_the_window's_ends": [-0.02, 0.93]}, "HSE06": {"crystal's_gap": 1.79, "in_the_perfect_crystal": {"+1/−1": 1.7}, "window": [0.14, 1.01], "at_the_core": {"+1/−1": 0.54}, "binding_eV_with_the_Fermi_level_at_the_window's_ends": [-0.03, 0.92]}}, "by_place": {"about": "r²SCAN's binding at each unlike place that it relaxed, with the charge +1 there and in the perfect crystal. It leaves out 1 where the defect didn't hold that charge or the other dislocation changed, which may be lower.", "columns": ["x from the core's middle (Å)", "y", "the clean site's volume (% over the crystal's)", "nearest atoms", "binding (eV)"], "rows": [[-5.8, 5.4, 0.9, "4 Sb + 6 Al at 2.73–3.20 Å", -0.02], [-1.4, -5.4, -2.0, "4 Sb + 6 Al at 2.69–3.17 Å", -0.1], [-5.1, -2.4, 0.2, "6 Sb + 5 Al at 2.85–3.53 Å", -0.11], [6.1, -2.6, -0.7, "4 Al + 6 Sb at 2.78–3.17 Å", -0.13], [-4.8, 1.5, 0.5, "4 Sb + 6 Al at 2.77–3.38 Å", -0.13], [-0.6, 1.6, 5.0, "4 Sb + 5 Al at 2.80–3.42 Å", -0.15], [3.2, 1.8, 1.7, "4 Sb + 5 Al at 2.70–3.23 Å", -0.18]]}, "structures_in_r²SCAN": {"about": "Of the main states. Atoms are given in Å from the guest, with z along the line, and at the core y normal to {111}. The crystal's nearest neighbours are 2.68 Å apart. An interstitial's clean site is the six nearest atoms of the clean cell. A Löwdin charge depends on its basis, and suits only a comparison of the two places.", "clean_core": {"period_ang": 8.74, "in_8.74_ang_of_line": {"rings_of_3_4_5_or_7_atoms": {"5": 3}, "atoms_without_their_four_usual_neighbours": {"Sb bonded to 3 Al and 1 Sb": 2}}, "shortest_and_longest_bonds_ang": {"Al–Sb": [2.63, 2.77], "Sb–Sb": [2.93, 2.93]}, "least_and_greatest_bond_angle_deg": [92, 124]}, "at_the_core": {"ang_from_the_core's_middle": 1.5, "side": "the extra half-plane's (compressed)", "clean_site's_Voronoi_volume_percent_over_the_crystal's": 1.7, "electron's_potential_energy_at_the_clean_site_over_the_far_atoms'_eV": -0.26, "nearest_atoms": "4 Sb + 5 Al at 2.87–3.49 Å", "host_atoms_that_moved_over_0.3_bonds": 2, "Lowdin_charge_e": 0.72, "moment_added_to_the_cell_muB": 0.0, "charge_correction_eV": 0.06, "atoms": ["Li 0.00 0.00 0.00", "Sb -0.49 0.38 -2.80", "Sb -0.32 0.41 2.86", "Al 1.90 1.46 1.91", "Sb 0.80 -3.02 0.05", "Al -0.42 -2.19 -2.20", "Sb 3.15 0.56 -0.31", "Al -0.41 -2.17 2.35", "Al -2.65 1.45 -1.71", "Al 1.90 1.43 -2.55", "Al 3.30 -2.12 -0.16", "Sb -3.94 0.55 0.47", "Al -2.69 1.48 2.68", "Sb 1.62 4.08 1.38", "Al -4.10 -2.13 0.33", "Sb -2.91 -3.07 -1.90"]}, "in_the_perfect_crystal": {"nearest_atoms": "4 Sb + 6 Al at 2.73–3.14 Å", "host_atoms_that_moved_over_0.3_bonds": 0, "Lowdin_charge_e": 0.73, "moment_added_to_the_cell_muB": 0.0, "charge_correction_eV": 0.06, "atoms": ["Li 0.00 0.00 0.00", "Sb 0.00 -2.73 0.00", "Sb -1.29 0.91 -2.23", "Sb -1.29 0.91 2.23", "Sb 2.57 0.91 0.00", "Al 2.56 -1.81 0.00", "Al -1.28 -1.81 2.22", "Al -1.28 -1.81 -2.22", "Al 1.28 1.81 2.21", "Al 1.28 1.81 -2.22", "Al -2.56 1.81 0.00"]}}, "run_times": ["r²SCAN relaxation of the host alone in the dipole's cell, with a search for lower electronic states, in our DFT code (576 atoms): 37 s on one H100.", "a search of a defect's sites and shapes, with the learned potential PET-MAD, 2 runs (576 atoms): 330 to 405 s each on 16 vCPUs (AMD EPYC).", "r²SCAN relaxation of the defect in the dipole's cell, with a search for lower electronic states, in our DFT code, 34 runs (577 atoms): 35 to 85 s each on one H100.", "relaxations with a learned potential, and not DFT, 16 runs (577 atoms): 3 to 41 s each on one shared H100.", "r²SCAN relaxation of the host after the guest has left, in the dipole's cell, with a search for lower electronic states, in our DFT code, 6 runs (576 atoms): 40 to 54 s each on one H100.", "HSE06 single point of the defect in the dipole's cell, with a search for lower electronic states, in our DFT code, 4 runs (577 atoms): 64 to 68 s each on one H100.", "HSE06 single point of the host alone in the dipole's cell, with a search for lower electronic states, in our DFT code (576 atoms): 66 s on one H100.", "r²SCAN relaxation of carriers that the clean core traps, in the dipole's cell, with a search for lower electronic states, in our DFT code, 2 runs (576 atoms): 40 to 42 s each on one H100.", "HSE06 single point of carriers that the clean core traps, in the dipole's cell, with a search for lower electronic states, in our DFT code (576 atoms): 70 s on one H100.", "dielectric-dependent r²SCAN hybrid single point of the defect in the dipole's cell, with a search for lower electronic states, in our DFT code (577 atoms): 94 s on one H100.", "dielectric-dependent r²SCAN hybrid single point of the host alone in the dipole's cell, with a search for lower electronic states, in our DFT code (576 atoms): 89 s on one H100.", "r²SCAN relaxation of the host alone in the perfect supercell, with a search for lower electronic states, in our DFT code (576 atoms): 31 s on one H100.", "r²SCAN relaxation of the defect in the perfect supercell, with a search for lower electronic states, in our DFT code, 11 runs (577 atoms): 35 to 68 s each on one H100.", "HSE06 single point of the defect in the perfect supercell, with a search for lower electronic states, in our DFT code, 2 runs (577 atoms): 66 to 71 s each on one H100.", "HSE06 single point of the host alone in the perfect supercell, with a search for lower electronic states, in our DFT code (576 atoms): 67 s on one H100.", "dielectric-dependent r²SCAN hybrid single point of the defect in the perfect supercell, with a search for lower electronic states, in our DFT code (577 atoms): 94 s on one H100.", "dielectric-dependent r²SCAN hybrid single point of the host alone in the perfect supercell, with a search for lower electronic states, in our DFT code (576 atoms): 93 s on one H100."]}